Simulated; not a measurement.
{"formula": "Sb2Te3", "space_group": "C2/m", "property": "point defect", "of": {"defect": "As on Te's site", "site": ["Te", "4i", 0.1698, 0, 0.1454]}, "method": {"name": "HSE06 supercell at one k-point, with the atoms held where r²SCAN+rVV10 left them after a search in PBEsol, and corrected for its size", "program": "VASP 6.6.1, with our DFT code for the band gap and the permittivities, and pydefect 0.10.1 for the correction", "known_error": "Only two deep acceptors' levels were checked, which were 0.06 and 0.13 eV deeper than measured."}, "notes": ["Only the nearest neighbours are listed, so longer bonds may be left out.", "The remaining notes are on the crystal's structure and ground state.", "Without spin–orbit coupling, a narrow gap in r²SCAN+rVV10 of a compound of Sb, Te, Hg or Tl can be too wide as well as too narrow.", "With spin–orbit coupling a gap in r²SCAN+rVV10 is usually too narrow, so it needn't be nearer the real one than the gap without."], "caution": "Some of these results are doubtful; see the notes after them.", "structure": {"cell": {"a": 15.457, "b": 4.247, "c": 10.175, "beta": 95.4}, "sites": [["Sb", "4i", 0.0185, 0, 0.2855], ["Sb", "4i", 0.2352, 0, 0.6837], ["Te", "4i", 0.1698, 0, 0.1454], ["Te", "4i", 0.3638, 0, 0.5035], ["Te", "4i", 0.427, 0, 0.1381]], "relaxed_in": "r²SCAN+rVV10", "starting_structure": "a calculated one from the Materials Project"}, "values": {"host_band_gap_eV": 0.52}, "ground_state": {"method": "r²SCAN+rVV10", "program": "our DFT code", "energy_above_hull_meV_per_atom": 35, "magnetic_order": "none"}, "notes_on_the_results": {"notes": ["Charges from +1 to −1 were calculated, in a supercell of 50 atoms whose images lie 10.2 Å apart. There, at one mean-value k-point, away from Γ, VASP relaxed ten defect structures with PBEsol, and then, with r²SCAN+rVV10, the best at each charge that the defect held. A relaxation stops, often at its first step in the second functional, once it is predicted to gain under 4 meV more in the first or 8 meV in the second, and that gain is counted. One that runs out of steps may have up to 50 meV left. The size correction (after Kumagai and Oba) uses a static permittivity of 17 to 183 by axis, from our DFT code's perturbation theory with r²SCAN. That functional gives this crystal a direct gap of only 0.43 eV, so the permittivity is a rough one, from a coarse k-mesh that avoids the points of high symmetry. Of three sites it is on the one that is lowest at a charge of −1, by 0.03 and 0.11 eV in PBEsol. Its other charges were started only there, and on another site its levels may differ.", "VASP then ran HSE06 on three of the defect's structures and on the perfect cell, with the atoms held. Those are the states that were stable in r²SCAN or might become so, and the hybrid hasn't tested any other charge. The valence-band top is the perfect cell's highest level, moved by r²SCAN's step from its k-point to the true top, and the gap of 0.5 eV is HSE06's by our DFT code. These values leave out spin–orbit coupling, which narrows the ground state's gap by 0.11 eV.", "The study in r²SCAN has these doubts. At a charge of +1, but for the move of the valence-band top to HSE06's, holes are bound hardly more deeply than in the perfect crystal, if at all, and may lie on the host. So that charge isn't counted. Whether a charge more positive than −1 is stable isn't known, since that turns on an energy that this method can't give. The hybrid ran only on its structures, so a level beside a charge of +1 isn't settled here either.", "As the Fermi level rises through the gap, the defect's charge seems to go from +1 to −1. (+1/−1) isn't settled, and came out 0.13 eV above the valence-band top and 0.38 eV below the conduction-band bottom. It takes more than one electron at once (negative U), and there the charge 0 lies 0.13 eV higher by a hydrogen-like estimate.", "Counting from the valence-band top, the study from r²SCAN+rVV10's energies, in the same gap, has (+1/−1) at 0.08 eV. Not all of that study's levels are settled.", "At a charge of −1, it has 3 Sb at 2.66 to 2.71 Å, where Te had 3 Sb at 2.85 to 3.03 Å. At a charge of +1, it has 3 Sb at 2.64 to 2.72 Å, where Te had 3 Sb at 2.85 to 3.03 Å.", "The remaining notes are on the crystal's structure and ground state.", "The crystal lies 35 meV per atom above another structure of this formula, a measured one (COD 9007590) in space group R-3m, whose strongest bonds, judged by their lengths, form layers."]}, "run_times": {"this_property": ["Our DFT code, r²SCAN single point, 2 runs (10 atoms): 9 s (36 k-points) and 16 s (120 k-points) on 4 vCPUs (AMD EPYC).", "Our DFT code, r²SCAN single point with band energies, 4 runs (10 atoms, 81 k-points): from 7 s (bands at 68 k-points) to 13 s (bands at 132 k-points) on 16 vCPUs (AMD EPYC), summing to 39 s.", "Our DFT code, r²SCAN single point with band energies, 3 runs (10 atoms): from 7 s (60 k-points, bands at 4 k-points) to 18 s (81 k-points, bands at 30 k-points) on 4 vCPUs (AMD EPYC), summing to 38 s.", "Our DFT code, HSE06 single point with band energies (10 atoms, 60 k-points, bands at 11 k-points): 5.7 min on 16 vCPUs (AMD EPYC).", "Our DFT code, r²SCAN DFPT permittivity and Born charges with their ground state (10 atoms, 30 k-points): 2.9 min on 16 vCPUs (AMD EPYC).", "Our DFT code, r²SCAN DFPT Γ-point phonons with their ground state (10 atoms, 30 k-points): 6.9 min on 16 vCPUs (AMD EPYC).", "pydefect, finite-size charge corrections, 11 runs: 2 to 4 s each on 4 vCPUs, summing to 29 s.", "Its runs, timed or not, include those on the perfect crystal, and the semilocal search for the defect's structures."]}}